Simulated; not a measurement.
{"formula": "La2OS2", "space_group": "P2_1/c", "property": "effective masses", "method": {"name": "r²SCAN without spin–orbit coupling or phonons, as the bare bands' conductivity masses, averaged over each edge's carriers at 300 K", "program": "The DFT code and BoltzTraP2 26.3.1", "known_error": "In our tests against HSE06 with spin–orbit coupling, r²SCAN's mean masses were 8% off for the electrons of 12 semiconductors and 13% off for the holes of nine, which were mostly too light."}, "notes": ["A carrier's mass is the harmonic mean over directions.", "The distance to the next band is the least at one k-point, among the states within 0.1 eV of the edge.", "Coordinates of k are in the reciprocal axes of the conventional cell.", "The remaining notes are on the crystal's structure and ground state.", "The gap in r²SCAN is typically 20 to 30% too narrow, by our tests."], "caution": "The crystal's structure or ground state is in some doubt; see the notes after the results.", "values": {"electron_mass_mₑ": 2.0, "electron_masses_by_direction_mₑ": {"along b": 1.2, "normal to the ab plane": 1.8, "along a": 11}, "electron_density_of_states_mass_mₑ": 3.7, "effective_density_of_conduction_states_at_300_K_per_cm3": 1.8e+20, "conduction_bottom_at": "near k = (0.49, 0.39, −0.01)", "distance_to_the_next_conduction_band_eV": 0.0, "hole_mass_mₑ": 1.5, "hole_masses_by_direction_mₑ": {"at 3° from c": 0.61, "along b": 3.5, "at 3° from the normal to the bc plane": 21}, "hole_density_of_states_mass_mₑ": 2.6, "effective_density_of_valence_states_at_300_K_per_cm3": 1e+20, "valence_top_at": "Γ", "distance_to_the_next_valence_band_eV": 0.17}, "structure": {"cell": {"a": 8.712, "b": 7.338, "c": 7.202, "beta": 98.09}, "sites": [["La", "4e", 0.083, 0.1306, 0.3098], ["La", "4e", 0.3606, 0.5558, 0.2474], ["O", "4e", 0.117, 0.0876, 0.65], ["S", "4e", 0.1717, 0.6522, 0.554], ["S", "4e", 0.421, 0.2269, 0.4731]], "relaxed_in": "r²SCAN", "starting_structure": "a calculated one from the Materials Project"}, "ground_state": {"method": "r²SCAN", "program": "dft", "energy_above_hull_meV_per_atom": 0, "magnetic_order": "none"}, "notes_on_the_results": {"notes": ["The remaining notes are on the crystal's structure and ground state.", "Learned potentials relaxed some other structures of this formula and put them higher, and DFT didn't calculate them, so one may still be lower."]}, "run_times": {"this_property": ["r²SCAN single point with band energies, 6 runs (20 atoms, 24 k-points): from 13 s (bands at 40 k-points) to 38 s (bands at 320 k-points) on 16 vCPUs (AMD EPYC), summing to 3.1 min.", "r²SCAN single point with band energies (20 atoms, 24 k-points, bands at 1 k-point): 17 s on 4 vCPUs (AMD EPYC).", "BoltzTraP2, band interpolation and Boltzmann transport (20 atoms, 6 bands, 638 irreducible k-points): 18 s on 4 vCPUs (AMD EPYC).", "Together these used 51 vCPU-minutes."]}}